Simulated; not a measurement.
{"reaction": "Ru(CO)4(PH3) → Ru(CO)3(PH3) + CO", "what": "Loss of CO from tetracarbonyl(phosphine)ruthenium as a neutral molecule, in the gas", "ligands": {"CO": "carbonyl", "PH3": "phosphine"}, "about": "Each species is calculated as one uncharged molecule in vacuum, in its lowest form found, whatever its form in a real solid, liquid or vapour. Molecules are chosen to fill series, and some have never been made.", "series": ["Loss of CO from Ru(CO)4Z (Z neutral) as a neutral molecule, in the gas"], "method": {"program": "The DFT code, in Gaussian basis sets, with all electrons and scalar relativity (X2C).", "structures": "Shapes, conformers and spins were searched with the learned potential OrbMol-v2. The lowest few of each spin were then relaxed in PBE0-D3(BJ), which also gave the harmonic vibrations. That used x2c-TZVPPall on C and H, and the energies' basis on other atoms.", "energies": "Single points on those structures, each with a search for lower electronic states, in x2c-TZVPPall (quadruple zeta from K on) with added diffuse functions, and with no counterpoise correction. Open shells are unrestricted, and so is a singlet where that lowers it. Each species has the spin that is lowest in ωB97M-V, which is the main method. ωB97M(2) is a double hybrid. Its second-order term can fail badly for a partly filled d shell, above all in the first row.", "CCSD(T)": "On restricted Hartree–Fock orbitals, in x2c-TZVPPall, plus MP2's change on going to x2c-QZVPPall with added diffuse functions. Hf to Hg instead have cc-pwCVTZ-PP and cc-pwCVQZ-PP, with core potentials. The valence is correlated, with any shells just under it, and the rest is frozen. It isn't extrapolated to a complete basis.", "thermal_terms": "An ideal gas at 1 bar, of rigid rotors with PBE0-D3(BJ)'s unscaled harmonic vibrations. The entropy of modes under about 100 cm⁻¹ is damped by Grimme's formula. Only one conformer counts, so entropies and free energies of floppy molecules are rough. All the methods share these terms, and the spin–orbit shift.", "charges_and_bond_orders": "Intrinsic charges and spin populations come from the DFT code's own form of intrinsic atomic orbitals, and bond orders are Wiberg–Mayer indices in similar orbitals.", "spin_orbit_coupling": "Its shift is that of self-consistent two-component PBE0, in a triple-zeta basis with spin–orbit core potentials on heavy atoms. A light degenerate radical has its first-order lowering instead, and a free F, Cl or Br atom has its hydride's shift plus that lowering (an atom's from the DFT code's built-in PBE atom)."}, "check_against_measurements": "On 25 measured binding enthalpies of neutral ligands (mostly CO on transition metals, and amines and ethers on group 13), ωB97M-V is off by a mean of 13 kJ/mol (12%), and misses the marks that were set beforehand. Its changes between like molecules are 52% off, and 23 of the 27 clear ones have the right sign. The other methods' mean errors are PBE0-D3(BJ) 14% (a miss), r²SCAN-D4 17% (a miss), ωB97M(2) 27% (a miss), CCSD(T) 9.9% on 18. CCSD(T)'s leaves out 2 cases with a free Cu atom or opposed spins, withheld by a rule made after this check showed that such values can be far off.", "check_of_the_search": "Of 139 random reactions that were searched again, with 2.5 times the effort and other random starts, 0 of 263 species and 2 of 32 saddles came out over 4 kJ/mol lower. The largest fall in a barrier was 41 kJ/mol (13%). The reaction enthalpies moved by a mean of 0.1 kJ/mol (0.04%). That leaves out 1 whose repeat hadn't ended.", "products_less_reactants": {"enthalpy_at_298_K_kJ_per_mol": {"ωB97M-V": 129.7, "PBE0-D3(BJ)": 145.6, "r²SCAN-D4": 148.9, "ωB97M(2)": 139.1, "CCSD(T)": 126.0}, "agreement": "The 5 values agree on its sign. They span 23 kJ/mol, or 18% of ωB97M-V's.", "its_parts_kJ_per_mol": {"ωB97M-V electronic energy": 136.2, "spin–orbit shift": -0.1, "PBE0-D3(BJ) zero-point energy": -8.8, "heating to 298 K": 2.3}, "PBE0-D3(BJ)_entropy_at_298_K_J_per_mol_K": 157, "ωB97M-V_Gibbs_energy_at_1_bar_kJ_per_mol": {"298 K": 83, "500 K": 50, "700 K": 17}, "D3(BJ)_dispersion's_part_of_PBE0's_value_kJ_per_mol": 10.5}, "the_broken_bond_in_PBE0-D3(BJ)": {"ligand": "CO", "distances_Å": {"Ru–C": 1.932}, "bond_order": 0.84, "relaxed_force_constant_N_per_m": 263, "ligand's_intrinsic_charge_e": -0.1, "ligand's_Bader_charge_e": -0.16, "electronic_energy_to_part_the_unrelaxed_fragments_kJ_per_mol": 235, "their_relaxation_afterwards_kJ_per_mol": {"the rest": -82, "the ligand": -1}}, "ceilings_on_the_rate": {"method": "A rough ceiling, as no path was searched: the equilibrium constant, times the rate at which the two products would rejoin if every collision of hard spheres 5 Å across did so, and at most kT/h. A barrier to rejoining, a change of spin or the need to line up makes the real rate lower, perhaps by powers of ten. It's the forward rate alone, in the high-pressure limit, so a small molecule at a reactor's pressure can be far slower, and a surface far faster. The rates aren't checked against measurements, and an error of 10 kJ/mol changes one 8-fold at 300 °C. The methods share their entropies, whose error can be tenfold too, and isn't in the spread.", "200 °C": {"log10_of_the_rate_per_s": {"ωB97M-V": 3.9, "PBE0-D3(BJ)": 2.1, "r²SCAN-D4": 1.8, "ωB97M(2)": 2.8, "CCSD(T)": 4.3}, "spread_across_methods_in_powers_of_ten": 2.5, "in_ωB97M-V": {"set_by": "the products' parting", "ΔH_kJ_per_mol": 129, "log10_of_the_prefactor_of_exp(−ΔH/RT)_per_s": 18.1}}, "300 °C": {"log10_of_the_rate_per_s": {"ωB97M-V": 6.4, "PBE0-D3(BJ)": 4.9, "r²SCAN-D4": 4.6, "ωB97M(2)": 5.5, "CCSD(T)": 6.7}, "spread_across_methods_in_powers_of_ten": 2.1, "in_ωB97M-V": {"set_by": "the products' parting", "ΔH_kJ_per_mol": 128, "log10_of_the_prefactor_of_exp(−ΔH/RT)_per_s": 18.0}}, "400 °C": {"log10_of_the_rate_per_s": {"ωB97M-V": 8.1, "PBE0-D3(BJ)": 6.9, "r²SCAN-D4": 6.6, "ωB97M(2)": 7.4, "CCSD(T)": 8.4}, "spread_across_methods_in_powers_of_ten": 1.8, "in_ωB97M-V": {"set_by": "the products' parting", "ΔH_kJ_per_mol": 127, "log10_of_the_prefactor_of_exp(−ΔH/RT)_per_s": 17.9}}}, "species": [{"species": "Ru(CO)4(PH3)", "name": "tetracarbonyl(phosphine)ruthenium", "formula": "C4H3O4PRu", "spin": "singlet", "spins_tried": ["singlet", "triplet"], "starts_relaxed": {"by the learned potential": 22, "by DFT, until clearly higher": 6}, "in_PBE0-D3(BJ)": {"bonds_to_the_centre": [{"ligand": "CO", "count": 4, "distances_Å": {"Ru–C": 1.926}, "bond_order": 0.84, "relaxed_force_constant_N_per_m": 258, "ligand's_intrinsic_charge_e": -0.17}, {"ligand": "PH3", "count": 1, "distances_Å": {"Ru–P": 2.334}, "bond_order": 0.41, "relaxed_force_constant_N_per_m": 144, "ligand's_intrinsic_charge_e": 0.17}], "angles_degrees": {"C–Ru–C": [89, 131, 177], "C–Ru–P": [91, 114, 116]}, "centre's_charge_e": {"intrinsic": 0.36, "Bader": 0.56}, "dipole_moment_D": 3.51, "highest_filled_level_eV": -6.35, "orbital_gap_eV": 5.04, "zero_point_energy_kJ_per_mol": 160.1, "entropy_at_298_K_J_per_mol_K": 466, "strongest_harmonic_infrared_bands_[cm⁻¹,km/mol]": [[1028, 226], [2079, 1471], [2096, 285], [2108, 1561], [2186, 158]], "atoms_Å": "Ru 0.000 0.000 0.000; C 1.328 0.947 -1.024; O 2.085 1.508 -1.668; C -1.745 -0.639 -0.496; O -2.773 -1.001 -0.836; C -0.785 1.691 0.507; O -1.247 2.683 0.814; C 0.761 -1.671 -0.600; O 1.210 -2.658 -0.944; P 0.571 -0.466 2.215; H 1.822 -0.098 2.759; H -0.220 0.056 3.260; H 0.587 -1.804 2.663"}}, {"species": "Ru(CO)3(PH3)", "name": "tricarbonyl(phosphine)ruthenium", "formula": "C3H3O3PRu", "spin": "singlet", "spins_tried": ["singlet", "triplet"], "starts_relaxed": {"by the learned potential": 22, "by DFT, until clearly higher": 4}, "in_PBE0-D3(BJ)": {"bonds_to_the_centre": [{"ligand": "CO", "count": 3, "distances_Å": {"Ru–C": 1.897}, "bond_order": 0.99, "relaxed_force_constant_N_per_m": 261, "ligand's_intrinsic_charge_e": -0.15}, {"ligand": "PH3", "count": 1, "distances_Å": {"Ru–P": 2.345}, "bond_order": 0.51, "relaxed_force_constant_N_per_m": 141, "ligand's_intrinsic_charge_e": 0.23}], "angles_degrees": {"C–Ru–C": [91, 141], "C–Ru–P": [91, 174]}, "centre's_charge_e": {"intrinsic": 0.11, "Bader": 0.47}, "dipole_moment_D": 4.15, "highest_filled_level_eV": -6.33, "orbital_gap_eV": 3.93, "zero_point_energy_kJ_per_mol": 138.0, "entropy_at_298_K_J_per_mol_K": 426, "strongest_harmonic_infrared_bands_[cm⁻¹,km/mol]": [[612, 104], [1020, 165], [2047, 1894], [2078, 642], [2148, 611]], "atoms_Å": "Ru 0.000 0.000 0.000; C -1.717 -0.549 -0.590; O -2.761 -0.691 -1.039; C -0.712 0.572 1.660; O -1.122 0.886 2.676; C 1.164 1.497 -0.061; O 1.715 2.488 -0.217; P 0.994 -0.904 -1.922; H 0.218 -1.389 -2.994; H 1.772 -2.063 -1.701; H 1.934 -0.176 -2.679"}}, {"species": "CO", "name": "carbon monoxide", "formula": "CO", "smiles": "[C-]#[O+]", "spin": "singlet"}], "run_times": ["search over shapes, conformers and spins, with the learned potential OrbMol-v2, 3 runs (2 to 13 atoms): 11 to 71 s each on 4 vCPUs (AMD EPYC, Intel Xeon).", "PBE0-D3(BJ) relaxations and vibrations, in the DFT code, 2 runs (11 to 13 atoms): 481 to 553 s each on 8 vCPUs (AMD EPYC).", "single points in four functionals, with PBE0's charges and bond orders, in the DFT code, 2 runs (11 to 13 atoms): 96 to 124 s each on 8 vCPUs (AMD EPYC).", "PBE0-D3(BJ) relaxations and vibrations, in the DFT code (2 atoms): 6 s on 4 vCPUs (AMD EPYC).", "single points in four functionals, with PBE0's charges and bond orders, in the DFT code (2 atoms): 9 s on 4 vCPUs (AMD EPYC).", "PBE0 single points without and with spin–orbit coupling, in the DFT code, 3 runs (2 to 13 atoms): 3 to 17 s each on 4 vCPUs (AMD EPYC).", "CCSD(T) in a triple-zeta basis, and MP2 in a quadruple-zeta one, in the DFT code, 2 runs (11 to 13 atoms): 116 to 333 s each on 16 vCPUs (AMD EPYC).", "CCSD(T) in a triple-zeta basis, and MP2 in a quadruple-zeta one, in the DFT code (2 atoms): 3 s on 4 vCPUs (AMD EPYC).", "PBE0-D3(BJ) single points of the two unrelaxed fragments, in the DFT code (11 atoms): 32 s on 4 vCPUs (AMD EPYC)."]}